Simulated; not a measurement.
{"formula": "YCu5", "space_group": "F-43m", "property": "orbital make-up of the electronic states", "method": {"name": "r²SCAN, with Löwdin's projections of the states", "program": "our DFT code", "known_error": "In our tests on 61 crystals, our DFT code and VASP agreed within 0.05 eV on a centre and 1 point on a share nine times in ten, but another choice of orbitals often changes a share by 10 to 60% of itself, and typically moves a centre by 0.1 eV, or by 0.3 for an early metal's d and 0.7 for a metal's p."}, "notes": ["Our DFT code projects the states on free atoms' orbitals, made orthogonal by Löwdin's method, and our own script averages over energy, so counts and shares are approximate.", "A shell's centre is the mean energy of the middle 80% of its filled states, over all its element's atoms, and its marks are the means around their 10% and 90% points. Its count includes its share of the bonds, so a formally empty shell has one too.", "Energies are from the Fermi level, and states are counted down to −12 eV, or −17 for Y 4d. A shell may have gaps between its marks, so its centre is a mean and needn't be a level. Weight in a distant band can pull a mark far out, and the centre too.", "Densities of states are of both spins, and are converged to about 5%, except beside narrow peaks and in dips. Those at the Fermi level are averaged over about 0.1 eV, so beside a steep edge they take in its tail.", "The d shell of Y is wide enough to take in part of the neighbours' states, so its weight in the filled states and at the Fermi level can be too high."], "caution": "Some of these results are doubtful; see the notes after them.", "values": {"filled_shells": {"Y 4d": {"electrons_per_atom": 2.6, "centre_eV": -2.7, "lower_mark_eV": -5.3, "upper_mark_eV": -0.2}, "Cu 3d": {"electrons_per_atom": 9.7, "centre_eV": -3.09, "lower_mark_eV": -4.3, "upper_mark_eV": -2.1}}, "states_at_the_fermi_level_per_eV_per_atom": 0.57, "mean_states_per_eV_per_atom_in_ranges_from_the_fermi_level": {"−1.5 to 0 eV": 0.34, "−0.3 to 0 eV": 0.61, "0 to 0.3 eV": 0.4, "0 to 1.5 eV": 0.25}, "shares_at_the_fermi_level_percent": {"Y 4d": 31, "Cu 3d": 23, "the rest": 46}, "states_at_the_fermi_level_per_eV_per_atom_of_its_element": {"Y 4d": 1.06, "Cu 3d": 0.16}}, "structure": {"cell": {"a": 6.978}, "sites": [["Y", "4a", 0, 0, 0], ["Cu", "4c", 0.25, 0.25, 0.25], ["Cu", "16e", 0.6236, 0.6236, 0.6236]], "relaxed_in": "r²SCAN", "starting_structure": "a calculated one from the Alexandria database"}, "ground_state": {"method": "r²SCAN", "program": "our DFT code", "energy_above_hull_meV_per_atom": 26, "magnetic_order": "none"}, "notes_on_the_results": {"notes": ["Within 1.5 eV of the Fermi level the density of states, per eV and atom and averaged over about 0.1 eV, is highest (0.64) at −0.20 eV. It stays above half of that from −0.53 to +0.68 eV. Within 1.5 eV of the Fermi level it is lowest (0.042) at +1.15 eV.", "The rest of the states lies in shells that aren't named, such as most elements' outer s, or in no orbital, as between the atoms. At the Fermi level it is so large that the named shells are a poor description. Most metals' empty p shells aren't projected on, so their neighbours' counts and shares take in part of that weight.", "The remaining notes are on the crystal's structure and ground state.", "The crystal lies 26 meV per atom above another structure of this formula, a measured one (COD 2106139) in space group P6/mmm."]}, "run_times": {"this_property": ["Our DFT code, r²SCAN single point with density of states (6 atoms, 9×9×9 k-mesh, 16×16×16 k-mesh for the density of states): 30 s on 4 vCPUs (AMD EPYC)."]}}